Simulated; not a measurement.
{"formula": "ScRuIrSi", "space_group": "F-43m", "property": "Mössbauer parameters", "of": {"nucleus": "193Ir"}, "method": {"name": "r²SCAN", "program": "dft", "known_error": "In our tests its isomer shifts missed 7 measured ones by 0.12 mm/s on average, of a range of 2.5, but none was in an alloy."}, "notes": ["The parameters are for atoms at rest. They are calculated with harder PAW data than usual. Velocities are for the γ ray of 73 keV.", "The isomer shift is against Ir metal, from the density at the nucleus by a straight line that is fitted to the measured shifts of 7 sites. So few sites make the known error itself unsure, and five of them are complex ions, which we calculated in salts of our own choice.", "The values leave out spin–orbit coupling."], "caution": "The crystal's structure or ground state is in some doubt; see the notes after the results.", "structure": {"cell": {"a": 6.095}, "sites": [["Sc", "4a", 0, 0, 0], ["Ru", "4c", 0.25, 0.25, 0.25], ["Ir", "4d", 0.75, 0.75, 0.75], ["Si", "4b", 0.5, 0.5, 0.5]], "relaxed_in": "r²SCAN", "starting_structure": "a calculated one from the Alexandria database"}, "values": {"sites": {"Ir": {"isomer_shift_mm_per_s": -0.32, "quadrupole_splitting_mm_per_s": 0}}}, "ground_state": {"method": "r²SCAN", "program": "dft", "energy_above_hull_meV_per_atom": 43, "magnetic_order": "none"}, "notes_on_the_results": {"notes": ["By Löwdin's projections, Ir's d orbitals hold 8.08 electrons. These counts move charge from anions to cations, so they compare only between sites with like neighbours, and to about 0.03 electron.", "The remaining notes are on the crystal's structure and ground state.", "The ground state's bands, in r²SCAN, touch or overlap only slightly, and that functional can close a real gap."]}, "run_times": {"this_property": ["r²SCAN single point with electric field gradients, 2 runs (4 atoms, 800 eV cutoff): 34 s (19×19×19 k-mesh) and 60 s (26×26×26 k-mesh) on 4 vCPUs (AMD EPYC).", "r²SCAN single point (4 atoms, 16×16×16 k-mesh): 15 s on 4 vCPUs (AMD EPYC).", "Together these used 7.3 vCPU-minutes."]}}